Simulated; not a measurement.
{"formula": "CuInSeS", "space_group": "I2_12_12_1", "property": "lattice thermal conductivity", "of": {"temperature_K": 600}, "method": {"name": "the phonons' Boltzmann equation with three-phonon, four-phonon and isotope scattering, and wave-like tunnelling between branches, on forces from r²SCAN", "program": "The DFT code, phono3py 4.13 and FourPhonon 1.3, with our own scripts for the force constants", "known_error": "In our tests near 300 K, some in PBEsol, crystals that were too anharmonic for this method or had imaginary modes came out at 0.3 to 4 times the measured value."}, "notes": ["Se and S are ordered here on sites with like surroundings, over which a real sample may mix them at random. The conductivity is the ordered model's. Scattering by disorder is left out, so the disordered alloy's may be several times lower, above all where it mixes unlike masses.", "Wavevectors q are in the reciprocal axes of the conventional cell.", "The remaining notes are on the crystal's structure and ground state.", "r²SCAN puts Cu's and Ag's filled d levels too high, so such a compound's gap is typically 0.6 to 1.1 eV too narrow, and can close."], "caution": "Some of these results are doubtful; see the notes after them.", "structure": {"cell": {"a": 5.654, "b": 5.663, "c": 11.411}, "sites": [["Cu", "4c", 0, 0.25, 0.1399], ["In", "4c", 0, 0.25, 0.6274], ["Se", "4b", 0.25, 0.464, 0], ["S", "4a", 0.2276, 0, 0.25]], "relaxed_in": "r²SCAN", "starting_structure": "a calculated one from the Materials Project"}, "values": {"conductivity_W_per_m_K": null}, "ground_state": {"method": "r²SCAN", "program": "dft", "energy_above_hull_meV_per_atom": 5, "magnetic_order": "none"}, "notes_on_the_results": {"notes": ["The conductivity isn't settled, since in displacements as large as thermal motion's at 600 K the cubic forces are 31.7% of the harmonic ones, and we trust force constants of the lattice at rest only up to 30%. Its phonons' widths are on average 7.5% of their frequencies. The fitted force constants give no imaginary phonon.", "The solution itself came to 2.78 W/(m K), as a mean over directions. That and the figures below may be far off, and count as no values. In our tests, crystals that were too anharmonic mostly came out at 0.4 to 0.9 times their measured conductivities, but CuI at 4 times. The force constants were fitted to the forces in 178 randomly displaced supercells, without the long-range forces of Born charges, for which the crystal's gap in r²SCAN is too narrow.", "By direction, the solution came to 2.83 W/(m K) along a, 2.80 along b and 2.69 along c.", "The heat capacity is 1.78 MJ/(m³ K). In displacements as large as classical thermal motion's, the cubic forces are 32% of the harmonic ones. The strongest bonds set that figure, which says little of a loosely held atom. Over all the modes, most of which carry little heat, the phonons' widths are on average 7.5% of their frequencies, and would be 4.0% without four-phonon scattering. Four-phonon collisions make 28% of the scattering of those that carry the heat.", "Half of the heat is carried by phonons below 28 cm⁻¹, and nine tenths below 57, in a spectrum that reaches 313 and whose widest gap runs from 223 to 261. Half is carried by free paths of over 83 nm, in modes that hold 0.34% of the heat capacity. Half is carried by phonons that are faster than 2.2 km/s, and half by those that live longer than 33 ps. These medians follow whichever modes still carry the heat, so more scattering can raise them.", "By frequency, 23% of the heat is carried below 20 cm⁻¹, and from there, in steps of 10 cm⁻¹, the shares are 29, 23, 11, 5, 2 and 2%, with 5% above 80. By branch, counted from the lowest at each wavevector, the first 6 carry 36, 31, 24, 1, 1 and 1%, and the other 18 together 6%.", "These are the 8 modes with the largest shares of the heat on this mesh of 1,210 wavevectors, each with its number of equivalent wavevectors, its frequency, speed and lifetime, and their joint share: branch 3 at q = (0, 0, 1/5), ×2, 24 cm⁻¹, 4.0 km/s, 79 ps, 3.6%; branch 3 at q = (1/11, 0, 0), ×2, 22 cm⁻¹, 4.0 km/s, 81 ps, 3.2%; branch 3 at q = (0, 1/11, 0), ×2, 22 cm⁻¹, 4.0 km/s, 79 ps, 3.2%; branch 3 at q = (1/11, 1/11, 0), ×4, 34 cm⁻¹, 4.2 km/s, 40 ps, 3.2%; branch 2 at q = (0, 1/11, 0), ×2, 14 cm⁻¹, 2.5 km/s, 180 ps, 2.9%; branch 3 at q = (0, 1/11, 1/5), ×4, 35 cm⁻¹, 4.2 km/s, 30 ps, 2.4%; branch 1 at q = (0, 1/11, 0), ×2, 14 cm⁻¹, 2.5 km/s, 150 ps, 2.3%; branch 3 at q = (1/11, 0, 1/5), ×4, 35 cm⁻¹, 4.2 km/s, 27 ps, 2.2%. The modes nearest Γ also stand for the longer waves that the mesh misses, so their shares, and those of the lowest frequencies, depend on the mesh. The four-phonon rates are sampled at random, so the lifetime and share of a mode that is scattered mostly that way can be far off.", "It would be 39% higher without four-phonon scattering, the same with one isotope of each element, and the same by relaxation times, which treat every collision as resisting the flow. Tunnelling between modes gives 6% of it, or 0.16 W/(m K), which is left out of the shares of the heat above. Our own correction for the longest sound waves, which phono3py's mesh samples poorly, gives 16% of the conductivity. In grains of 100 nm, whose walls scatter every phonon, it is 1.54 W/(m K), or 55% as much. Of the heat in those grains, tunnelling aside, half is carried below 36 cm⁻¹ and nine tenths below 75, and the lowest three branches carry 82%. With the bulk crystal's tunnelling, the conductivity within such a grain is 1.60 W/(m K) along a, 1.51 along b and 1.51 along c. Tunnelling isn't calculated again for the mean values without four-phonon scattering, with one isotope of each element and in grains, but is held at 0.16 W/(m K).", "By the fitted force constants, the lowest optical mode at Γ is 62 cm⁻¹, with 59% of its kinetic energy on Cu, 20% on In and 14% on Se; and the lowest mode of the waves that double the cell, at q = (1/2, 1/2, 0), is 44 cm⁻¹, with 52% of its kinetic energy on In, 31% on Se and 12% on Cu.", "At 600 K its phonons are strongly damped. Heat then also shifts their frequencies, which is left out, and can change the value by a third or more.", "A separate calculation of its harmonic spectrum, by frozen waves, found no imaginary mode at its own wavevectors."]}, "run_times": {"this_property": ["Drawing of randomly displaced supercells: 1 s on 4 vCPUs (Intel Xeon).", "r²SCAN single point, 163 runs: from 10 s (24 atoms, 32 k-points) to 87 s (40 atoms, 60 k-points) on 16 vCPUs, summing to 81 min.", "r²SCAN single point, 15 runs: from 26 s (24 atoms, 32 k-points) to 1.8 min (40 atoms, 30 k-points) on 4 vCPUs, summing to 15 min.", "r²SCAN single point, 4 runs (40 atoms): from 3 s to 4 s (both of those: 3×3×3 k-mesh) on one H100 GPU, summing to 14 s.", "phono3py and FourPhonon, phonon Boltzmann transport with three-phonon scattering and randomly sampled four-phonon processes, after a fit of force constants to given forces (8 atoms, 1,210 three-phonon q-points): 5.3 min on 16 vCPUs (AMD EPYC).", "Together these used 24 vCPU-hours and 14 s of an H100."]}}